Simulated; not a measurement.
{"formula": "LiSi2B", "space_group": "P4_2/nmc", "property": "Seebeck coefficient against doping and temperature", "of": {"carriers": "holes"}, "method": {"name": "Boltzmann equation at a constant relaxation time, on HSE06's bands with spin–orbit coupling, as our own script fitted them to its levels and r²SCAN's", "program": "The DFT code and BoltzTraP2 26.3.1", "known_error": "In our only tests with gaps over 1 eV in r²SCAN, on three oxides and TiCoSb, whose gaps reach 2.2 eV, it fell short of all 14 measured coefficients, typically by a third. Our checks add no k-points between the lines that a note describes, so a value can occasionally be off by several times what they show, above all where many bands cross near an edge, as in a supercell."}, "notes": ["Each mass is that of one parabolic band with as many holes and the same conductivity or Seebeck coefficient.", "The values without an axis are for grains of all orientations side by side.", "While one sign of carrier conducts, the coefficient depends on how the relaxation time changes with energy, and not on its length. The second set of values has scattering in proportion to the density of states, which in doped crystals missed measurements by more, nearly always falling short, and sometimes had the wrong sign.", "Doping only moves the Fermi level in the static crystal's bands, which is crude at 10²¹ per cm³. Phonon drag and polarons are left out, and whether the crystal can be so doped or so heated isn't calculated.", "The remaining notes are on the crystal's structure and ground state.", "The gap in r²SCAN is typically 20 to 30% too narrow, by our tests."], "caution": "Some of these results are doubtful; see the notes after them.", "values": {"net_doping_per_cm3": [1e+18, 1e+19, 1e+20, 1e+21], "seebeck_coefficient_microvolt_per_K": {"300 K": [331, 150, 49, 64], "600 K": [438, 250, 131, 108], "900 K": [553, 362, 217, 140]}, "seebeck_coefficient_with_scattering_by_density_of_states_microvolt_per_K": {"300 K": [283, null, null, -8], "600 K": [369, 179, 27, -30], "900 K": [439, 245, 74, -16]}, "seebeck_coefficient_by_axis_microvolt_per_K": {"a": {"300 K": [330, 149, 42, 60], "600 K": [432, 243, 117, 107], "900 K": [540, 349, 204, 146]}, "c": {"300 K": [332, 151, 56, 68], "600 K": [446, 258, 146, 108], "900 K": [567, 376, 229, 135]}}, "conductivity_over_relaxation_time_1e18_per_ohm_m_s": {"300 K": [0.097, 0.93, 7.1, 33], "600 K": [0.083, 0.8, 6.0, 32], "900 K": [0.061, 0.6, 4.9, 31]}, "conductivity_over_relaxation_time_by_axis_1e18_per_ohm_m_s": {"a": {"300 K": [0.08, 0.77, 5.5, 21], "600 K": [0.068, 0.65, 4.6, 21], "900 K": [0.048, 0.46, 3.6, 21]}, "c": {"300 K": [0.13, 1.3, 10, 58], "600 K": [0.11, 1.1, 8.9, 55], "900 K": [0.089, 0.87, 7.5, 52]}}, "undoped_seebeck_coefficient_microvolt_per_K": {"900 K": null}, "undoped_seebeck_coefficient_with_scattering_by_density_of_states_microvolt_per_K": {"900 K": 842}, "undoped_seebeck_coefficient_by_axis_microvolt_per_K": {"a": {"900 K": null}, "c": {"900 K": 752}}, "undoped_conductivity_over_relaxation_time_1e18_per_ohm_m_s": {"900 K": 0.00051}, "undoped_conductivity_over_relaxation_time_by_axis_1e18_per_ohm_m_s": {"a": {"900 K": 0.00051}, "c": {"900 K": 0.0005}}, "undoped_carriers_of_each_sign_per_cm3": {"900 K": 5000000000000000.0}, "fermi_level_below_the_valence_band_top_eV": {"300 K": [-0.03, 0.05, 0.23, 0.41], "600 K": [-0.13, 0.0, 0.18, 0.39], "900 K": [-0.27, -0.09, 0.12, 0.37]}, "conductivity_mass_in_electron_masses": {"300 K": [0.29, 0.3, 0.4, 0.85], "600 K": [0.34, 0.35, 0.47, 0.88], "900 K": [0.46, 0.47, 0.57, 0.91]}, "seebeck_mass_in_electron_masses": {"300 K": [0.28, 0.28, 0.35, 2.2], "600 K": [0.33, 0.34, 0.55, 2.0], "900 K": [0.53, 0.56, 0.8, 1.8]}, "highest_power_factor_over_relaxation_time_1e10_W_per_m_K2_s": {"300 K": 14, "600 K": 37, "900 K": 61}, "doping_at_that_power_factor_per_cm3": {"300 K": 9e+20, "600 K": 1e+21, "900 K": 1e+21}, "seebeck_coefficient_at_that_power_factor_microvolt_per_K": {"300 K": 68, "600 K": 108, "900 K": 140}, "with_a_coefficient_of_at_least_100_microvolt_per_K": {"highest_power_factor_over_relaxation_time_1e10_W_per_m_K2_s": {"300 K": 2.1}, "doping_at_that_power_factor_per_cm3": {"300 K": 1e+19}, "seebeck_coefficient_at_that_power_factor_microvolt_per_K": {"300 K": 135}}, "gap_of_these_bands_eV": 1.6}, "structure": {"origin_choice": 2, "cell": {"a": 6.821, "c": 8.825}, "sites": [["Li", "8g", 0.25, 0.5037, 0.077], ["Si", "8g", 0.25, 0.0692, 0.3639], ["Si", "8g", 0.25, 0.5668, 0.6203], ["B", "8f", 0.5083, 0.4917, 0.25]], "relaxed_in": "r²SCAN", "starting_structure": "a calculated one from the Materials Project"}, "ground_state": {"method": "r²SCAN", "program": "dft", "energy_above_hull_meV_per_atom": 5, "magnetic_order": "none"}, "notes_on_the_results": {"notes": ["The bands are r²SCAN's, corrected by a fit to HSE06's own levels at 56 k-points. Near the edges the fit misses a point that is left out of it by about 9 meV, on average.", "The bands have a gap of 1.60 eV, against a gap of 1.30 eV in r²SCAN with spin–orbit coupling.", "Within 0.3 eV of their top, the valence bands have maxima at Γ (one valley).", "The sums count the calculated bands' states within 1.2 eV of the band edges, with BoltzTraP2's limit on the Fermi function's argument (fd._FD_XMAX) set to 60. For the second set, our script finds the mean squared velocity at each energy in bins of 0.005 meV, on up to eight randomly shifted k-meshes.", "BoltzTraP2 interpolated the bands from 706 k-points that symmetry leaves distinct, and misses further points near the edges by about 3 meV. The crystal's lattice planes lie up to 8.8 Å apart, so each k-point near a band edge was put on a line of 12 across the zone, at right angles to those planes. As a check, the sums were repeated with lines of half as many, and with a Fourier series that is smoother from one line to the next, each time with other random shifts. That changes the given tables of Seebeck coefficients and conductivities by 5% or less, with a coefficient's size taken as at least 86 μV/K and at most 500. Any that it changes by over 5%, or doesn't give, is null, as is an axis's coefficient wherever its conductivity is. So is any mass or power factor that rests on one, or itself changes by over 10%, or whose best doping isn't settled.", "The undoped values hang on the gap, and the coefficient above all on the assumption that electrons and holes have the same relaxation time. At 900 K they hold only for a perfect crystal, since a real one's defects can outnumber so few carriers. At 300 and 600 K so few carriers cross the gap that they aren't given.", "The highest power factor is sought among the dopings of 10¹⁷ to 10²¹ per cm³ that give the coefficient the carriers' own sign, and leave the Fermi level within 0.5 eV of the gap. At 600 and 900 K it is still rising at one of those limits. At 300 K its coefficient is under 100 μV/K in size, so the carriers' own conduction of heat would leave a poor thermoelectric."]}, "run_times": {"this_property": ["r²SCAN+SOC single point with band energies, 9 runs (32 atoms, 36 k-points): from 9 s (bands at 4 k-points) to 1.8 min (bands at 111 k-points) on 16 vCPUs, summing to 8.1 min.", "Gaussian-process model of a hybrid's correction to the bands, 4 runs: 3 to 4 s each on 4 vCPUs (AMD EPYC), summing to 14 s.", "HSE06+SOC single point with band energies, 3 runs (32 atoms, 8 k-points, light settings): from 3.2 min to 4.0 min (both of those: bands at 16 k-points) on 16 vCPUs (Intel Xeon), summing to 11 min.", "r²SCAN+SOC single point with band energies, 2 runs (32 atoms, 36 k-points): 2.6 min (bands at 109 k-points) and 5.7 min (bands at 108 k-points) on 16 vCPUs (Intel Xeon).", "BoltzTraP2, band interpolation and Boltzmann transport, 3 runs (32 atoms, 18 bands): from 12 s to 26 s (both of those: 706 irreducible k-points) on 4 vCPUs (AMD EPYC), summing to 59 s.", "BoltzTraP2, band interpolation and search for valleys (32 atoms, 18 bands, 495 irreducible k-points): 10 s on 4 vCPUs (AMD EPYC).", "Together these used 7.4 vCPU-hours."]}}